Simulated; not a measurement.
{"formula": "SmNiZn", "space_group": "P-62m", "property": "electric field gradients and quadrupole couplings", "method": {"name": "r²SCAN", "program": "our DFT code", "known_error": "In our tests on 74 crystals, 83 quadrupole couplings of various elements lay typically 10% from the measured ones, and within 25% four times in five, though small ones can be far off."}, "notes": ["The gradients are for atoms at rest. Vzz is the tensor's principal value of largest size. A coupling is the size of eQVzz/h, for the isotope's tabulated quadrupole moment Q (Stone, IAEA, INDC(NDS)-0833, 2021). A site's number counts its element's sites in the structure's order.", "In our tests on five metals of lanthanides with 4f in the core, each relaxed in both codes, our DFT code's and VASP's gradients at atoms other than the lanthanide and Pt differed by up to a quarter, and small ones and their asymmetries by more.", "Any hyperfine field from the 4f moments of Sm is left out.", "The remaining notes are on the crystal's structure and ground state.", "Sm is calculated as trivalent, with its 4f electrons held in the core, so their moment and levels are left out. Its PAW file is pslibrary's, regenerated with an added f projector that was set by agreement with VASP."], "caution": "Some of these results are doubtful; see the notes after them.", "values": {"sites": {"Sm": {"Vzz_1e21_V_per_m2": null}, "Ni1": {"Vzz_1e21_V_per_m2": 0.3, "asymmetry": 0.0, "isotope": "61Ni", "quadrupole_coupling_size_MHz": 1.16, "highest_NQR_line_MHz": 0.578}, "Ni2": {"Vzz_1e21_V_per_m2": 6.23, "asymmetry": 0.0, "isotope": "61Ni", "quadrupole_coupling_size_MHz": 24.4, "highest_NQR_line_MHz": 12.2}, "Zn": {"Vzz_1e21_V_per_m2": 1.82, "asymmetry": 0.82, "Vzz_axis": "at right angles to c", "isotope": "67Zn", "quadrupole_coupling_size_MHz": 5.37, "highest_NQR_line_MHz": 1.46}}}, "structure": {"cell": {"a": 7.077, "c": 3.785}, "sites": [["Sm", "3f", 0.4134, 0, 0], ["Ni", "1a", 0, 0, 0], ["Ni", "2d", "1/3", "2/3", 0.5], ["Zn", "3g", 0.7655, 0, 0.5]], "relaxed_in": "r²SCAN", "starting_structure": "a calculated one from the Materials Project"}, "ground_state": {"method": "r²SCAN", "program": "our DFT code", "energy_above_hull_meV_per_atom": 1, "magnetic_order_without_4f_moments": "none"}, "notes_on_the_results": {"notes": ["In 10²¹ V/m², Vzz comes out as +4.95 (asymmetry 0.05) at Sm. That isn't given as a value, since the 4f electrons are frozen as a round shell, which leaves out their own gradient.", "The gradient at Ni1 and Ni2 is less sure than the known error says. In our repeats of gradients over 0.3 × 10²¹ V/m² that passed our other checks, our DFT code's and VASP's sizes differed by over a quarter at 17 of 48 sites of Ni and 12 of 44 of Ir, against 4% of all others.", "At Ni1 and Ni2, a coarser mesh of k-points may change the gradient by up to a quarter, or by 0.04 × 10²¹ V/m² where it is small.", "Where the asymmetry is near 1, Vzz's sign and axis say little."]}, "run_times": {"this_property": ["Our DFT code, r²SCAN single point with electric field gradients (9 atoms, 3,168 k-points): 16 s on 16 vCPUs (AMD EPYC).", "Our DFT code, r²SCAN single point with electric field gradients (9 atoms, 1,377 k-points): 77 s on 4 vCPUs (Intel Xeon).", "Together these used 9.4 vCPU-minutes."]}}